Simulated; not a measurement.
{"formula": "La2SiO5", "space_group": "C2/c", "property": "point defect", "of": {"defect": "Cl on O's site", "site": ["O", "8f", 0.0167, 0.0891, 0.8947]}, "method": {"name": "r²SCAN supercell at one k-point, searched from several starting structures in PBEsol, corrected for its size, and set against HSE06's band edges", "program": "VASP 6.6.1, with our DFT code for the band edges and the permittivity, and pydefect 0.10.1 for the correction", "known_error": "Twenty donors' levels were 0.15 eV from measured ones on average, but the seven deeper than 0.1 eV were 0.4 off and the worst 1.4; formation energies were 0.5 eV off for Schottky and Frenkel pairs, nearly all in halides, and a like calculation of neutral oxygen vacancies was 0.8 eV off."}, "notes": ["The remaining notes are on the crystal's structure and ground state.", "The gap in r²SCAN is typically 20 to 30% too narrow, by our tests."], "caution": "Some of these results are doubtful; see the notes after them.", "values": {"host_band_gap_eV": 6.28, "stable_charges": [1, 0], "further_charges_may_be_stable": true, "transition_levels": [{"charges": "+1/0", "above_valence_band_eV": null, "below_conduction_band_eV": null}], "formation_energy_with_fermi_level_at_valence_band_top_eV": {"+1": -3.08, "0": null, "-1": 8.57}, "formation_energy_with_fermi_level_in_mid_gap_eV": 0.06, "growth_for_these_energies": {"favours_the_defect": "most", "chemical_potentials_from_elements_at_0_K_eV": {"Cl": -3.62, "O": -4.92}, "in_equilibrium_with": ["solid LaSi₂ from the Materials Project", "solid LaOCl from the Materials Project", "solid La₃Si₂O₈Cl from the Materials Project"]}, "unpaired_electrons": {"+1": 0, "0": 1}}, "structure": {"cell": {"a": 14.846, "b": 7.052, "c": 11.072, "beta": 121.6}, "sites": [["La", "8f", 0.0369, 0.2495, 0.4628], ["La", "8f", 0.1461, 0.1235, 0.8313], ["Si", "8f", 0.1787, 0.4153, 0.3126], ["O", "8f", 0.0167, 0.0891, 0.8947], ["O", "8f", 0.0964, 0.5143, 0.1589], ["O", "8f", 0.118, 0.2203, 0.3124], ["O", "8f", 0.1913, 0.4448, 0.9386], ["O", "8f", 0.2067, 0.13, 0.6649]], "relaxed_in": "r²SCAN", "starting_structure": "a calculated one from the Alexandria database"}, "ground_state": {"method": "r²SCAN", "program": "our DFT code", "energy_above_hull_meV_per_atom": 23, "magnetic_order": "none"}, "notes_on_the_results": {"notes": ["Charges from +1 to −1 were calculated, in a supercell of 96 atoms whose images lie 11.1 Å apart. There, at one mean-value k-point, away from Γ, VASP relaxed 13 defect structures with PBEsol, and then, with r²SCAN, the best at each charge that the defect held. A relaxation stops, often at its first step in the second functional, once it is predicted to gain under 4 meV more in the first or 8 meV in the second, and that gain is counted. One that runs out of steps may have up to 50 meV left. The size correction (after Kumagai and Oba) uses a static permittivity of 13 to 22 by axis. Of three sites it is on the one that is lowest at a charge of +1, by 1.45 and 1.76 eV in PBEsol. Its other charges were started only there, and on another site its levels may differ. Of the five sites that O has, only three were calculated.", "Aligned by the mean electrostatic potential, HSE06's valence-band top lies 0.73 eV below r²SCAN's, and its conduction-band bottom 0.41 eV above r²SCAN's, whose gap is 5.15 eV with the supercell's settings. Unless it is said below, a deep level stays put while those edges move, so its depth changes by that edge's shift.", "It isn't known whether the defect can turn negative.", "At a charge of +1, it has 4 La at 2.80 to 2.97 Å and 8 O at 2.99 to 3.41 Å, where O had 4 La at 2.38 to 2.47 Å and 5 O at 2.91 to 3.23 Å, and lies 0.7 Å off the site, and one La atom has moved 0.8 Å away from the defect's site. At a charge of 0 the defect has the localised electron. 84% of its orbital is on one La, with 11% on another La nearby. The first La's 6 bonds to O, of 2.37 to 3.12 Å, change by between −0.20 and +0.21 Å, and its bond to Cl, of 2.97 Å, lengthens by 0.06 Å.", "At a charge of −1 it or the atoms near it can rearrange, but the best such structure that was found misses being stable by 0.13 eV where it comes nearest: it has 5 La at 2.80 to 3.42 Å and 7 O at 2.89 to 3.40 Å, where O had 4 La at 2.38 to 2.47 Å and 4 O at 2.91 to 3.23 Å, and lies 1.2 Å off the site, and one O atom has moved 0.9 Å off its site.", "The following capture's numbers are only for information, and aren't settled, since the energy of one of its two charges isn't. At a charge of 0 the defect can capture a hole from the valence-band top, which frees 5.24 eV. The atoms then move, by 3.9 amu^½ Å in mass-weighted distance, and give 1.14 eV to phonons, so the emission peaks at 4.10 eV. Of that relaxation, 0.38 eV is the correction for the cell's size, mostly for the ions' polarisation beyond it. The motion and its forces are only those within the cell. By the forces that set off that motion, the phonons' mean energy is 55 meV, and so the Huang–Rhys factor is 21. That makes the band 0.59 eV wide at half its height in the cold, and 0.67 eV at 300 K. The two states' parabolas cross 3.7 eV up, which is the classical barrier to capture without light. Any error in HSE06's gap passes into these energies.", "Much of the conduction-band bottom lies on La, whose 4f levels r²SCAN misplaces, so the defect's levels are less sure than usual.", "At a charge of 0 the electron settles on La, whose empty 4f levels r²SCAN puts too low, so that charge's energy and levels aren't settled.", "These numbers aren't settled, and are only for information. With the Fermi level at the valence-band top, the formation energy came out at 2.16 eV at a charge of 0. A localised carrier's energy is from an orbital of the distorted cell without it, and moves with its band edge from r²SCAN to HSE06. Counted from the valence-band top, the runs put the level (+1/0) at 5.24 eV.", "Cl₂ and O₂ are taken as no richer than at 1000 K and 1 bar, and all else is at 0 K. With the Fermi level less than 3.08 eV above the valence-band top its energy is below zero, so it would form until it had pushed the Fermi level back.", "Only the nearest neighbours are listed, so longer bonds may be left out. HSE06 often makes so wide a gap too narrow, by a few tenths of an eV or, in the widest, by over 2 eV, so levels may lie further from one edge or both than is given, and one just inside the true gap may be missed. The edges' error also passes into the formation energies of charged states, and of those with a shallow or localised carrier.", "The remaining notes are on the crystal's structure and ground state.", "The crystal lies 23 meV per atom above another structure of this formula, one from the Materials Project in space group P2_1/c."]}, "run_times": {"this_property": ["Our DFT code, r²SCAN single point (32 atoms, 24 k-points): 18 s on 4 vCPUs (AMD EPYC).", "Our DFT code, HSE06 single point with band energies (32 atoms, 12 k-points, bands at 1 k-point): 3.1 min on 16 vCPUs (AMD EPYC).", "Our DFT code, r²SCAN single point with band energies (32 atoms, 45 k-points, bands at 4 k-points): 12 s on 16 vCPUs (AMD EPYC).", "Our DFT code, r²SCAN DFPT Γ-point phonons, permittivity and Born charges with their ground state (32 atoms, 24 k-points, further k-points of its own for the field's response): 1.7 min on 16 vCPUs (AMD EPYC).", "pydefect, finite-size charge corrections, 21 runs: 2 to 5 s each on 4 vCPUs, summing to 52 s.", "Its runs, timed or not, include those on the perfect crystal, and any on an element, but not those behind its hull of competing phases."]}}